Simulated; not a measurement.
{"formula": "SrRhO3", "space_group": "Pnma", "property": "relaxed structure and formation energy", "method": {"name": "r²SCAN", "program": "dft", "known_error": "On oxides and halides in our tests, it missed measured formation enthalpies by 0.07 eV per atom and volumes by 1% on average. Its competing phases and elements may have used any of our builds. Put on one zero, their energies agreed within 0.13 meV per atom in nine of ten, but about one magnetic run in fifty ended in another state."}, "notes": ["A learned potential took the relaxation's first steps, and DFT finished it. No distortion of lower symmetry was looked for, except any that an order of spins or orbitals brings, so the crystal may be unstable against one.", "The hull is built from a list of measured and predicted phases of these elements, in the same method. Most of those were relaxed by a learned potential and then loosely by DFT, which in a few left the potential's cell as it was.", "In our tests the cohesive energies of 22 transition metals missed by 0.4 eV per atom on average, and a compound carries its elements' errors in proportion.", "The states at the Fermi level are averaged over about 0.1 eV.", "A label such as O1 counts that element's sites, in the structure's order.", "The formation energy is relative to fcc Sr (ferromagnetic in r²SCAN, unlike the real metal; the moments lower that metal by about 8 meV per Sr atom), fcc Rh and O₂ molecules.", "The relaxed crystal is itself among the listed phases, one from the Materials Project.", "Without a U, r²SCAN can turn an insulating oxide or halide with moments into a metal.", "The calculation leaves out spin–orbit coupling, which is strong on Rh, and can change or remove the moments, and with them the order and any gap.", "r²SCAN can give a metal moments that are too large, or that the real one lacks, and can choose the wrong order."], "values": {"formation_energy_eV_per_atom": -1.833, "energy_above_hull_meV_per_atom": 19, "cohesive_energy_eV_per_atom": 4.99, "band_gap_eV": 0.0, "states_at_fermi_level_per_eV_per_atom": 0.41, "unenhanced_sommerfeld_coefficient_mJ_per_K2_per_mol_of_atoms": 0.97, "density_g_per_cm3": 6.53, "volume_Å3_per_atom": 12.13, "magnetic_order": "ferromagnetic", "kind_of_order_is_decided_in_this_method": true, "net_moment_μB_per_formula_unit": 1.0, "dimensions_of_bonding": 3, "is_polar": false, "nearest_neighbours_Å": {"Rh–O": 2.0, "Sr–O": 2.44}, "neighbours": {"Sr": "10 O (8 at 2.44 to 2.72 and 2 at 3.07 to 3.14 Å) [2 more O at 3.32 Å]", "Rh": "6 O (2 at 2.00 and 4 at 2.01 Å) [RhO₆ octahedron]", "O1": "2 Rh at 2.00 Å (157° apart) and 4 Sr (2 at 2.44 to 2.56 and 2 at 3.07 to 3.14 Å)", "O2": "2 Rh at 2.01 Å (156° apart) and 3 Sr (1 at 2.44, 1 at 2.71 and 1 at 2.72 Å)"}, "shortest_distances_of_other_pairs_Å": {"Sr–Rh": 3.24, "Sr–Sr": 3.89, "Rh–Rh": 3.92}, "lowest_mixture_of_other_formulas": [{"formula": "Sr2Rh3O8", "space_group": "C2/m", "share_of_atoms": 0.65, "formation_energy_eV_per_atom": -1.652, "structure_is_from": "Alexandria"}, {"formula": "Sr2RhO4", "space_group": "I4_1/acd", "share_of_atoms": 0.35, "formation_energy_eV_per_atom": -2.217, "structure_is_from": "the Materials Project"}], "energy_above_that_mixture_meV_per_atom": 16}, "structure": {"cell": {"a": 5.564, "b": 7.85, "c": 5.554}, "sites": [["Sr", "4c", 0.0358, 0.25, 0.4942], ["Rh", "4a", 0, 0, 0], ["O", "4c", 0.489, 0.25, 0.5697], ["O", "8d", 0.2095, 0.5358, 0.7094]], "relaxed_in": "r²SCAN", "before_relaxation": {"source": "a calculated one from the Materials Project", "space_group": "Pnma", "cell": {"a": 5.574, "b": 7.854, "c": 5.563}, "sites": [["Sr", "4c", 0.0355, 0.25, 0.4944], ["Rh", "4a", 0, 0, 0], ["O", "4c", 0.4903, 0.25, 0.5688], ["O", "8d", 0.2091, 0.535, 0.7089]]}}, "notes_on_the_results": {"notes": ["Through its 10 O, Sr shares faces with 2 Sr and 4 Rh, edges with 4 Sr and 4 Rh, and corners with 8 Sr. Through its 6 O, Rh shares faces with 4 Sr, edges with 4 Sr, and corners with 6 Rh (Rh–O–Rh 156 to 157°).", "The crystal lies 19 meV per atom above another structure of this formula, one built by analogy with a form of CaRhO₃, in space group Cmcm. That structure has a formation energy of −1.853 eV per atom and 12.1 Å³ per atom, and is listed with 10 atoms in its primitive cell. On its own mesh of k-points, that structure's gap is zero in r²SCAN (a full calculation may find another magnetic order, and a gap that differs by about 1 eV)."]}, "run_times": {"relaxation_and_ground_state": ["The learned potential PET-MAD, first guess at the structure, which DFT may not use (20 atoms): 12 s on 4 vCPUs (AMD EPYC).", "r²SCAN single point, 21 runs: from 17 s (20 atoms, 36 k-points, spin-polarised) to 11 min (40 atoms, 256 k-points, spin-polarised) on 4 vCPUs, summing to 36 min.", "r²SCAN single point, 6 runs (spin-polarised): from 8 s (20 atoms, 120 k-points, light settings) to 2.5 min (80 atoms, 128 k-points) on 16 vCPUs, summing to 4.5 min.", "r²SCAN single point (40 atoms, 256 k-points, spin-polarised): 5 s on one H100 GPU.", "r²SCAN relaxation, 7 runs (spin-polarised): from 23 s (20 atoms, 150 k-points, 5 steps) to 2.4 min (40 atoms, 256 k-points, 5 steps) on 16 vCPUs, summing to 7.5 min.", "r²SCAN single point (20 atoms, 120 k-points, spin-polarised, light settings): 1.8 min on 4 vCPUs (Intel Xeon 6975P-C).", "r²SCAN single point with band energies (20 atoms, 512 k-points, bands at 176 k-points, spin-polarised): 4 s on one H100 GPU.", "r²SCAN single point with band energies (20 atoms, 512 k-points, bands at 45 k-points, spin-polarised): 2.3 min on 4 vCPUs (Intel Xeon Platinum 8175M).", "Together these used 5.9 vCPU-hours and 9 s of an H100."]}}